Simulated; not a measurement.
{"formula": "SiC", "crystal": "4H-SiC", "space_group": "P6_3mc", "property": "how much a point defect lowers the lattice thermal conductivity", "of": {"defect": "F on C's site", "site": "2b (0.3333, 0.6667, 0.4381)", "charge": 0, "unpaired_electrons": 1, "guest's_distance_from_that_site_in_r²SCAN_Å": 0.76, "masses_amu": {"F": 19.0, "C": 12.0}, "1e20_per_cm3_as_percent_of_the_atoms": 0.1}, "series": ["Defects on C's site in 4H-SiC, at a charge of 0, as scatterers of heat", "F on C's site in 4H-SiC, at each charge, as a scatterer of heat", "F on C's site in different crystals, at a charge of 0, as a scatterer of heat"], "method": {"programs": "VASP 6.6.1 for the forces, phono3py 4.13 for three-phonon scattering and the Boltzmann equation, FourPhonon 1.3 for four-phonon scattering, and our own scripts for the sum over the three lowest branches, isotope scattering (by Tamura's formula), relaxations, force constants and T-matrix", "steps": ["The defect's spin and starting structure were taken from a separate search of ours in VASP, among several structures. By that search's energies in r²SCAN, set against HSE06's band edges, this is its stable charge for Fermi levels from 2.75 to 3.06 eV above the valence-band top, in a gap of 3.14 eV.", "It was relaxed in r²SCAN in supercells of 72 and 256 sites, and from r²SCAN's structure in HSE06 and in PBEsol in 72, each at that method's own lattice constants, with its spin held. Since one k-point can distort a defect in the small supercell, r²SCAN relaxed it there with 3 symmetric ones, and the force that one alone then leaves was taken out of the other two methods' relaxations. Its distances and stretching constants are given for the large supercell in r²SCAN, and for the small one in the other two. ", "In each of those, force constants were calculated for the guest and its first neighbours, and for any far-moved or spin-bearing atoms and their neighbours, by moves of ±0.02 Å, with symmetry used for equivalent atoms. In r²SCAN's small supercell that was done for the nearest 19 atoms, out to about the second neighbours, and every method takes the outer ones' part from there. HSE06 and PBEsol take the change from the small supercell to the large one from r²SCAN. Further out, to about 8 Å, the change in the force constants comes from the defect's strain and the pure crystal's third-order constants.", "Each phonon's rate of scattering is the T-matrix's, which holds to all orders for one defect in an endless crystal (after Mingo and others, 2010). It's averaged over the defect's orientations, multiplied by the concentration, and added to the phonon's other rates. A rate that is given for a frequency is a weighted mean over the phonons within about 12% of it, each scaled to it as the fourth power (or within about 20% and as the square, for the pure crystal's). So near a sharp resonance it can be far from the rate at that very frequency. Mass and bonds interfere, so their separate parts don't add up to the whole. A resonance here is a frequency at which one scattering channel's phase shift rises through an odd multiple of π/2, where that channel scatters as strongly as it can. It may be sharp or very broad, and is counted only if the shift goes on by at least 0.1π before it falls back. The shifts are found with the crystal's spectrum smoothed over about 0.2% of its highest frequency, so a resonance that needs a sharper feature of that spectrum, such as a flat band's edge, isn't counted. In 200 tests on coarser grids of frequencies and wavevectors, 96% gave the same result within 3%. In the others the lowest resonance moved by up to 60%, or was found on only one grid.", "The pure crystal was relaxed in each method, at 0 K and with no thermal expansion. HSE06's was relaxed in r²SCAN with the hybrid's change in the forces and stress added, as found in a supercell of 72 atoms.", "Its harmonic force constants come from moving each atom by ±0.02 Å, in r²SCAN in a supercell of 256 atoms. HSE06's and PBEsol's are those, plus the method's own difference from r²SCAN in 72 atoms. Each supercell has one k-point, away from Γ, and a cutoff of 420 eV. The dipoles' long-range part has VASP's Born charges in PBEsol, and the electronic permittivity in r²SCAN from our DFT code. It's multiplied by 1.02 in HSE06 and 0.92 in PBEsol, as fitted to their distant force constants.", "Its third- and fourth-order constants were fitted to the forces in small, randomly shaken supercells, in r²SCAN and in PBEsol. HSE06 has no fit of its own. It takes r²SCAN's, with the third order multiplied by 1.03, the ratio of the two methods' cubic forces in one shaken supercell.", "The conductivity is the lattice's alone, with three-phonon, four-phonon and natural isotope scattering, and is a mean over directions unless one is named. Relaxation times were summed over a mesh of 3,703 wavevectors, except in the three lowest branches, which our own script summed over 6,000 distinct ones that crowd towards Γ. There the three- and four-phonon rates are interpolated, with the three-phonon ones near Γ calculated on meshes two and four times as fine. For longer waves than were calculated, both are taken to fall as the square of the frequency. What the full solution of the Boltzmann equation adds to the relaxation times' result was taken from a mesh of 1,125 wavevectors, and the tunnelling between branches was added."], "known_error": "This method missed our pass mark against measurements at 300 K. For 11 impurities that give few free carriers, r²SCAN's added thermal resistivity is typically off by a factor of 1.6, either way, where the mark was 1.5. The worst three are off by 2.5 to 3, and the conductivity itself typically by 22%. Of 21 pairs of their samples that differ clearly, 15 are in the right order. A twelfth impurity gave no result. The change in the force constants is cut off beyond the nearest atoms, in every method alike. Against r²SCAN's own forces for a frozen sound wave, on ten dopants, that put the bonds' part of the scattering off by about 10% in the middle of the acoustic band, and by a typical factor of 1.5 (2.7 at worst) at the lowest frequencies tested, either way. Against published calculations of 12 defects, r²SCAN's added resistivity is within 40% for nine. For three shallow dopants it's about two to four times smaller than theirs, which we haven't explained."}, "results": {"r²SCAN": {"mean_conductivity_at_300_K_W_per_m_K": {"pure": 412, "1e17 per cm³": 409, "1e18 per cm³": 386, "1e19 per cm³": 288, "1e20 per cm³": 141, "1e21 per cm³": 48.8}, "defects_per_cm3_that_lower_it_by": {"a tenth": 1.8e+18, "half": 3.5e+19}, "with_1e20_defects_per_cm3": {"fall_at_300_K_percent": 66, "added_thermal_resistivity_at_300_K_m_K_per_kW": 4.7, "conductivity_at_300_K_with_part_of_the_scattering_W_per_m_K": {"the change of mass alone": 399, "the change of the bonds alone": 148}, "other_conductivities_W_per_m_K": {"across c, at 300 K": {"pure": 438, "with_defects": 143}, "along c, at 300 K": {"pure": 360, "with_defects": 137}, "at 200 K": {"pure": 898, "with_defects": 224}, "at 400 K": {"pure": 260, "with_defects": 107}, "at 600 K": {"pure": 150, "with_defects": 76.0}, "with boundaries that limit free paths to 20 nm, at 300 K": {"pure": 32.1, "with_defects": 23.4}, "with boundaries that limit free paths to 100 nm, at 300 K": {"pure": 93.8, "with_defects": 44.9}, "with boundaries that limit free paths to 1000 nm, at 300 K": {"pure": 233, "with_defects": 69.8}}, "below_which_half_of_the_heat_is_carried_by_relaxation_times_at_300_K": {"frequency_THz": {"pure": 5.1}, "free_path_nm": {"pure": 700}}, "mean_scattering_rates_of_phonons_at_300_K_per_ns": {"2 THz": {"by_the_defects": 0.97, "by_their_mass_alone": 0.0044, "by_their_bonds_alone": 0.86}, "3 THz": {"by_the_defects": 11, "by_their_mass_alone": 0.023, "by_their_bonds_alone": 6.7, "in_the_pure_crystal": 6.6}, "4 THz": {"by_the_defects": 220, "by_their_mass_alone": 0.075, "by_their_bonds_alone": 63, "in_the_pure_crystal": 6.6}, "6 THz": {"by_the_defects": 140, "by_their_mass_alone": 0.44, "by_their_bonds_alone": 190, "in_the_pure_crystal": 22}, "8 THz": {"by_the_defects": 150, "by_their_mass_alone": 2.4, "by_their_bonds_alone": 160, "in_the_pure_crystal": 30}, "12 THz": {"by_the_defects": 110, "by_their_mass_alone": 2.5, "by_their_bonds_alone": 100, "in_the_pure_crystal": 100}}}, "lowest_resonance": {"frequency_THz": 3.8}, "the_guest's_neighbours": [{"to": "1 Si", "distance_Å": 1.66, "stretching_constant_eV_per_Å2": 15.6}, {"to": "1 Si", "distance_Å": 2.24, "stretching_constant_eV_per_Å2": -1.4}, {"to": "2 Si", "distance_Å": 2.44, "stretching_constant_eV_per_Å2": 1.6}], "C's_neighbours_in_the_pure_crystal": [{"to": "3 Si", "distance_Å": 1.88, "stretching_constant_eV_per_Å2": 10.3}, {"to": "1 Si", "distance_Å": 1.89, "stretching_constant_eV_per_Å2": 9.6}], "principal_stiffnesses_against_moving_that_atom_alone_eV_per_Å2": {"F": [2.3, 6.5, 19.7], "C in the pure crystal": [25.0, 25.5, 25.5]}}, "HSE06": {"mean_conductivity_at_300_K_W_per_m_K": {"pure": 454, "1e17 per cm³": 450, "1e18 per cm³": 420, "1e19 per cm³": 307, "1e20 per cm³": 146, "1e21 per cm³": 49.2}, "defects_per_cm3_that_lower_it_by": {"a tenth": 1.5e+18, "half": 3e+19}, "with_1e20_defects_per_cm3": {"fall_at_300_K_percent": 68, "added_thermal_resistivity_at_300_K_m_K_per_kW": 4.7, "conductivity_at_300_K_with_part_of_the_scattering_W_per_m_K": {"the change of mass alone": 439, "the change of the bonds alone": 152}, "other_conductivities_W_per_m_K": {"across c, at 300 K": {"pure": 482, "with_defects": 148}, "along c, at 300 K": {"pure": 396, "with_defects": 141}, "at 200 K": {"pure": 973, "with_defects": 226}, "at 400 K": {"pure": 287, "with_defects": 112}, "at 600 K": {"pure": 165, "with_defects": 80.3}, "with boundaries that limit free paths to 20 nm, at 300 K": {"pure": 33.0, "with_defects": 24.1}, "with boundaries that limit free paths to 100 nm, at 300 K": {"pure": 98.2, "with_defects": 46.6}, "with boundaries that limit free paths to 1000 nm, at 300 K": {"pure": 251, "with_defects": 72.0}}, "below_which_half_of_the_heat_is_carried_by_relaxation_times_at_300_K": {"frequency_THz": {"pure": 5.1}, "free_path_nm": {"pure": 820}}, "mean_scattering_rates_of_phonons_at_300_K_per_ns": {"2 THz": {"by_the_defects": 1.1, "by_their_mass_alone": 0.0044, "by_their_bonds_alone": 0.94, "in_the_pure_crystal": 1.8}, "3 THz": {"by_the_defects": 14, "by_their_mass_alone": 0.023, "by_their_bonds_alone": 7.8, "in_the_pure_crystal": 6.0}, "4 THz": {"by_the_defects": 210, "by_their_mass_alone": 0.075, "by_their_bonds_alone": 83, "in_the_pure_crystal": 5.9}, "6 THz": {"by_the_defects": 120, "by_their_mass_alone": 0.44, "by_their_bonds_alone": 180, "in_the_pure_crystal": 20}, "8 THz": {"by_the_defects": 150, "by_their_mass_alone": 2.5, "by_their_bonds_alone": 150, "in_the_pure_crystal": 30}, "12 THz": {"by_the_defects": 110, "by_their_mass_alone": 2.6, "by_their_bonds_alone": 110, "in_the_pure_crystal": 91}}}, "lowest_resonance": {"frequency_THz": 3.8}, "the_guest's_neighbours": [{"to": "1 Si", "distance_Å": 1.67, "stretching_constant_eV_per_Å2": 14.1}, {"to": "1 Si"}, {"to": "2 Si", "distance_Å": 2.44, "stretching_constant_eV_per_Å2": 1.5}], "C's_neighbours_in_the_pure_crystal": [{"to": "3 Si", "distance_Å": 1.88, "stretching_constant_eV_per_Å2": 10.8}, {"to": "1 Si", "distance_Å": 1.89, "stretching_constant_eV_per_Å2": 10.1}], "principal_stiffnesses_against_moving_that_atom_alone_eV_per_Å2": {"F": [2.3, 6.4, 19.7], "C in the pure crystal": [25.8, 26.3, 26.3]}}, "PBEsol": {"mean_conductivity_at_300_K_W_per_m_K": {"pure": 415, "1e17 per cm³": 410, "1e18 per cm³": 379, "1e19 per cm³": 271, "1e20 per cm³": 122, "1e21 per cm³": 37.9}, "defects_per_cm3_that_lower_it_by": {"a tenth": 1.2e+18, "half": 2.6e+19}, "with_1e20_defects_per_cm3": {"fall_at_300_K_percent": 71, "added_thermal_resistivity_at_300_K_m_K_per_kW": 5.8, "conductivity_at_300_K_with_part_of_the_scattering_W_per_m_K": {"the change of mass alone": 401, "the change of the bonds alone": 126}, "other_conductivities_W_per_m_K": {"across c, at 300 K": {"pure": 440, "with_defects": 124}, "along c, at 300 K": {"pure": 363, "with_defects": 117}, "at 200 K": {"pure": 888, "with_defects": 178}, "at 400 K": {"pure": 262, "with_defects": 96.2}, "at 600 K": {"pure": 151, "with_defects": 70.4}, "with boundaries that limit free paths to 20 nm, at 300 K": {"pure": 31.6, "with_defects": 23.1}, "with boundaries that limit free paths to 100 nm, at 300 K": {"pure": 92.0, "with_defects": 44.2}, "with boundaries that limit free paths to 1000 nm, at 300 K": {"pure": 230, "with_defects": 65.5}}, "below_which_half_of_the_heat_is_carried_by_relaxation_times_at_300_K": {"frequency_THz": {"pure": 4.9}, "free_path_nm": {"pure": 850}}, "mean_scattering_rates_of_phonons_at_300_K_per_ns": {"2 THz": {"by_the_defects": 2.5, "by_their_mass_alone": 0.0051, "by_their_bonds_alone": 2.1}, "3 THz": {"by_the_defects": 61, "by_their_mass_alone": 0.026, "by_their_bonds_alone": 24, "in_the_pure_crystal": 6.0}, "4 THz": {"by_the_defects": 280, "by_their_mass_alone": 0.088, "by_their_bonds_alone": 360, "in_the_pure_crystal": 5.8}, "6 THz": {"by_the_defects": 190, "by_their_mass_alone": 0.55, "by_their_bonds_alone": 200, "in_the_pure_crystal": 23}, "8 THz": {"by_the_defects": 120, "by_their_mass_alone": 3.2, "by_their_bonds_alone": 120, "in_the_pure_crystal": 35}, "12 THz": {"by_the_defects": 110, "by_their_mass_alone": 2.3, "by_their_bonds_alone": 110, "in_the_pure_crystal": 100}}}, "lowest_resonance": {"frequency_THz": 3.4}, "the_guest's_neighbours": [{"to": "1 Si", "distance_Å": 1.72, "stretching_constant_eV_per_Å2": 8.5}, {"to": "1 Si"}, {"to": "2 Si", "distance_Å": 2.46, "stretching_constant_eV_per_Å2": 1.7}], "C's_neighbours_in_the_pure_crystal": [{"to": "3 Si", "distance_Å": 1.88, "stretching_constant_eV_per_Å2": 10.4}, {"to": "1 Si", "stretching_constant_eV_per_Å2": 9.7}], "principal_stiffnesses_against_moving_that_atom_alone_eV_per_Å2": {"F": [1.8, 5.1, 13.0], "C in the pure crystal": [23.9, 24.5, 24.5]}}}, "structure": {"host": {"cell_in_Å": {"r²SCAN": {"a": 3.076, "c": 10.071}, "HSE06": {"a": 3.069, "c": 10.048}, "PBEsol": {"a": 3.079, "c": 10.08}}, "sites_in_r²SCAN": [["Si", "2a", 0.0, 0.0, 0.0], ["Si", "2b", 0.3333, 0.6667, 0.25], ["C", "2a", 0.0, 0.0, 0.1874], ["C", "2b", 0.3333, 0.6667, 0.4381]], "starting_structure": "a calculated one from the Alexandria database"}, "the_guest's_place_in_r²SCAN_as_fractions_of_the_cell": [0.594, 0.798, 0.408], "nearby_atoms_in_r²SCAN_in_Å_from_the_guest_with_x_along_a_and_y_in_the_plane_of_a_and_b": [["F", 0.0, 0.0, 0.0], ["Si", 1.18, 0.68, 0.95], ["Si", -0.57, -0.33, -2.14], ["Si", -2.2, 0.35, 1.01], ["Si", -0.79, -2.08, 1.01], ["C", 1.01, 0.58, -2.28], ["C", 0.99, 2.38, 0.3], ["C", 2.56, -0.33, 0.3], ["C", 0.93, 0.53, 2.78], ["Si", 0.97, 2.33, -1.61], ["Si", 2.51, -0.33, -1.61], ["C", -2.1, 2.2, 0.33], ["C", 0.86, -2.93, 0.33], ["C", -0.61, -2.16, -2.22], ["C", -2.18, 0.55, -2.22], ["Si", -0.6, 3.17, 0.93], ["Si", 2.45, -2.11, 0.93]]}, "notes": {"on all the methods": ["These values are for this defect alone, spread at random, with no clusters or precipitates. The higher concentrations may be far more than the crystal can dissolve.", "Scattering by the defect's spin, or by its hopping between equivalent distortions, is left out.", "In r²SCAN the guest has moved 0.8 Å off the site of the C that it replaces, so it isn't a plain substitution.", "Spin–orbit coupling is left out.", "In r²SCAN, the added resistivity at 1e20 per cm³ changes by 3.6% without the finest mesh of wavevectors, by relaxation times, and by 1.7% if the second neighbours' own force constants come from the strain alone.", "In the small supercell, one k-point leaves a force of up to 0.19 eV/Å in r²SCAN on the structure that was relaxed with several. So the defect feels its periodic images strongly there, and the other methods' differences from r²SCAN are less sure.", "The pure crystal's own force constants and scattering rates were calculated once beforehand, in 392 core-hours, which the runs below leave out."], "on r²SCAN": ["One distortion of the atoms around the defect is nearly unstable, with 5% of its stiffness in the pure crystal. Small errors in the force constants then matter much, so these values are rough."], "on HSE06": ["One distortion of the atoms around the defect is nearly unstable, with 4.6% of its stiffness in the pure crystal. Small errors in the force constants then matter much, so these values are rough."], "on PBEsol": ["The guest is held so loosely that it would move by 0.16 Å (root mean square) along its softest direction at 300 K, against 0.05 Å in the pure crystal. Harmonic force constants describe that poorly, so these values are rough.", "Left free, it lost some of the symmetry of r²SCAN's structure in the small supercell, but gained under 1 meV by that. The single k-point lacks that symmetry too and is the likely cause, so it was relaxed again with the symmetry held, and that is the structure used."]}, "run_times": ["r²SCAN relaxation in VASP, 3 runs (72 to 256 atoms): 972 to 3,464 s each on 32 vCPUs (AMD EPYC, Intel Xeon).", "r²SCAN relaxation in VASP (72 atoms): 141 s on 16 vCPUs (Intel Xeon).", "r²SCAN force constants in VASP, 3 runs (72 atoms): 607 to 2,021 s each on 16 vCPUs (AMD EPYC, Intel Xeon).", "the change in the force constants, and the supercell's stability, 4 runs: 1 to 3 s each on 4 vCPUs (AMD EPYC, Intel Xeon).", "r²SCAN force constants in VASP, 6 runs (256 atoms): 2,684 to 6,761 s each on 32 vCPUs (AMD EPYC).", "the change in the force constants, matched between the supercells, 3 runs: 1 to 2 s each on 4 vCPUs (Intel Xeon).", "the T-matrix, and the Boltzmann equation in phono3py, 3 runs: 231 to 281 s each on 16 vCPUs (AMD EPYC, Intel Xeon).", "the scattering's phase shifts, for any resonances, 3 runs: 65 to 102 s each on 16 vCPUs (AMD EPYC, Intel Xeon).", "HSE06 relaxation in VASP (72 atoms): 443 s on 16 vCPUs (AMD EPYC).", "HSE06 single point, with the orbitals' phases, in VASP (72 atoms): 294 s on 16 vCPUs (Intel Xeon).", "HSE06 force constants in VASP, 3 runs (72 atoms): 2,152 to 2,399 s each on 16 vCPUs (AMD EPYC, Intel Xeon).", "PBEsol relaxation in VASP, 2 runs (72 atoms): 268 to 366 s each on 16 vCPUs (AMD EPYC).", "PBEsol force constants in VASP (72 atoms): 1,547 s on 16 vCPUs (Intel Xeon)."]}